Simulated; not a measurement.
{"formula": "Al2Si2O7", "space_group": "C2/c", "property": "point defect", "of": {"defect": "O vacancy", "site": ["O", "8f", 0.2144, 0.4209, 0.106]}, "method": {"name": "HSE06 supercell at one k-point, with the atoms held where r²SCAN left them after a search in PBEsol, and corrected for its size", "program": "VASP 6.6.1, with our DFT code for the band gap and the permittivities, and pydefect 0.10.1 for the correction", "known_error": "Seven anion vacancies' levels were 0.5 eV from measured ones on average."}, "notes": ["Only the nearest neighbours are listed, so longer bonds may be left out.", "The remaining notes are on the crystal's structure and ground state.", "The gap in r²SCAN is typically 20 to 30% too narrow, by our tests."], "caution": "Some of these results are doubtful; see the notes after them.", "values": {"host_band_gap_eV": 7.19, "stable_charges": [2, 0], "further_charges_may_be_stable": true, "transition_levels": [{"charges": "+2/0", "above_valence_band_eV": 3.53, "below_conduction_band_eV": 3.66}]}, "structure": {"cell": {"a": 6.91, "b": 7.656, "c": 9.4, "beta": 111.5}, "sites": [["Al", "8f", 0.1753, 0.0743, 0.4782], ["Si", "8f", 0.2386, 0.2533, 0.7953], ["O", "4e", 0, 0.6817, 0.25], ["O", "8f", 0.1078, 0.0901, 0.1055], ["O", "8f", 0.2144, 0.4209, 0.106], ["O", "8f", 0.2192, 0.2685, 0.366]], "relaxed_in": "r²SCAN", "starting_structure": "a calculated one from the Materials Project"}, "ground_state": {"method": "r²SCAN", "program": "our DFT code", "energy_above_hull_meV_per_atom": 8, "magnetic_order": "none"}, "notes_on_the_results": {"notes": ["Charges from +2 to 0 were calculated, in a supercell of 88 atoms whose images lie 9.5 Å apart. There, at one mean-value k-point, away from Γ, VASP relaxed ten defect structures with PBEsol, and then, with r²SCAN, the best at each charge that the defect held. A relaxation stops, often at its first step in the second functional, once it is predicted to gain under 4 meV more in the first or 8 meV in the second, and that gain is counted. One that runs out of steps may have up to 50 meV left. The size correction (after Kumagai and Oba) uses a static permittivity of 5.7 to 7.1 by axis. Of three sites it is on the one that is lowest at a charge of +2, by 0.78 and 1.30 eV in PBEsol. Its other charges were started only there, and on another site its levels may differ. Of the four sites that O has, only three were calculated.", "VASP then ran HSE06 on three of the defect's structures and on the perfect cell, with the atoms held. Those are the states that were stable in r²SCAN or might become so, and the hybrid hasn't tested any other charge. The valence-band top is the perfect cell's highest level, moved by r²SCAN's step from its k-point to the true top, and the gap of 7.2 eV is HSE06's by our DFT code.", "As the Fermi level rises through the gap, the defect's charge goes from +2 to 0. (+2/0) lies 3.53 eV above the valence-band top and 3.66 eV below the conduction-band bottom. It takes more than one electron at once (negative U), and there the charge +1 lies 0.77 eV higher. No negative state was found to be stable in the gap.", "Counting from the valence-band top, the study from r²SCAN's energies, in the same gap, has (+2/0) at 3.48 eV.", "At a charge of +2, one Si atom nearby moves 1.0 Å away from the site, and then has 4 O at 1.57 to 1.72 Å. At a charge of 0, its nearest Si (at first 1.59 Å away) moves about 0.25 Å inwards, and its nearest Al (at first 1.74 Å away) moves about 0.15 Å inwards.", "No run was made at a negative charge, since the search stops where PBEsol shows no level of the defect's own for more electrons, so such a state isn't ruled out.", "HSE06 often makes so wide a gap too narrow, by a few tenths of an eV or, in the widest, by over 2 eV, so levels may lie further from one edge or both than is given, and one just inside the true gap may be missed."]}, "run_times": {"this_property": ["Our DFT code, r²SCAN single point (22 atoms, 45 k-points): 8 s on 4 vCPUs (AMD EPYC).", "Our DFT code, HSE06 single point (22 atoms, 30 k-points): 32 s on 16 vCPUs (AMD EPYC).", "Our DFT code, r²SCAN single point with band energies (22 atoms, 108 k-points, bands at 4 k-points): 6 s on 16 vCPUs (AMD EPYC).", "Our DFT code, r²SCAN DFPT Γ-point phonons, permittivity and Born charges with their ground state (22 atoms, 45 k-points, further k-points of its own for the field's response): 4 s on one H100 GPU.", "pydefect, finite-size charge corrections, 10 runs: 2 to 3 s each on 4 vCPUs (AMD EPYC), summing to 28 s.", "Its runs, timed or not, include those on the perfect crystal, and the semilocal search for the defect's structures."]}}